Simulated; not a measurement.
{"material": "amorphous La₀.₇Sc₀.₃O₁.₅ on 4H-SiC", "family": "amorphous insulators on GaN and silicon carbide", "design": {"channel": "4H-SiC", "host": "La", "guest": "Sc", "share": 0.3, "nitrogen": 0}, "what": "one cell of amorphous La₀.₇Sc₀.₃O₁.₅", "formula": "La28Sc12O60", "method": "Quenched from the melt with the learned potential PET-MAD, which also gave the vibrations, and relaxed with its cell in r²SCAN (our DFT code). The gap with vibrations is from one snapshot, so its difference from the gap at rest is noisy. A gap is at Γ. It passes over one filled level for every 20 anions, and up to as many empty ones that are spread over fewer than ten atoms. The optical permittivity is from r²SCAN in VASP.", "check_against_measurements": {"summary": "Barriers for holes were compared with 18 photoemission values from three groups, mostly of simple oxides on GaN. A change of insulator within one group's values was 0.63 eV off, against 1.03 eV for predicting no change, but among the metal oxides alone it was hardly better than predicting no change. Barriers for electrons failed the same check (1.6 eV off, no better than no change), and oxynitrides, the interface's own dipole and the other properties are unchecked.", "properties": {"barrier for holes": {"bar": "missed, with an error in a change of 0.63 eV, where 0.5 was allowed and predicting no change gives 1.03", "least_change_taken_as_resolved": "0.65 eV"}}, "failed": {"barrier for electrons": "an error in a change of 1.63 eV, against a bar of 0.50 and 1.60 for predicting no change"}}, "known_limit": "Against 12 measured cases on GaN and SiC, ten of this method's conduction edges were within about 0.8 eV, as often high as low. MgO's was about 3 eV too low, and that of an oxide of Al and Ti 1.5 eV too high. So a change in the barrier for electrons between insulators was no better than predicting none.", "caveats": ["By our own rule, a cell is partly crystallised if its cations' strongest Bragg peak is over half a perfect crystal's. Glassy ones have 0.15 to 0.4 of it, and some lie between.", "The hybrid's gaps of these glasses can miss those of real films by about 2 eV either way. Silica's is 9.9 eV against a measured 8.9 (Afanas'ev and Stesmans, 2000), and MgO's barriers on GaN are 2.3 eV for holes and 0.1 for electrons, against a measured 1.2 and 2.8 (Supardan and colleagues, 2019)."], "quench_ps": 13.8, "partly_crystallised": false, "density_g_cm3": 5.416, "optical_permittivity_zz": 4.115, "gap_ev": {"r2scan": 3.807, "hse06": 4.843, "dielectric_dependent_pbe0": 5.521, "dielectric_dependent_pbe0_with_vibrations": 5.005}, "cations": {"La": {"anions_around": 6.25, "median_bond_angstrom": 2.455}, "Sc": {"anions_around": 5.417, "median_bond_angstrom": 2.079}}, "largest_force_left_ev_angstrom": 0.063, "structure_from_learned_potential": {"lattice_angstrom": [[11.924, 0.0, 0.0], [0.0, 11.924, 0.0], [0.0, 0.0, 11.924]], "sites_fractional": [["La", 0.7917, 0.1571, 0.7922], ["La", 0.2578, 0.321, 0.5777], ["La", 0.5225, 0.1393, 0.685], ["Sc", 0.5221, 0.1754, 0.4097], ["La", 0.6762, 0.9351, 0.403], ["O", 0.6916, 0.135, 0.3805], ["O", 0.1355, 0.8412, 0.5565], ["La", 0.9237, 0.685, 0.9813], ["O", 0.8474, 0.8366, 0.3819], ["O", 0.5994, 0.2812, 0.5263], ["O", 0.8713, 0.537, 0.8603], ["O", 0.9479, 0.2795, 0.4058], ["O", 0.5252, 0.6881, 0.0462], ["La", 0.0228, 0.427, 0.8201], ["O", 0.0049, 0.0056, 0.3965], ["O", 0.8506, 0.7662, 0.1583], ["O", 0.1025, 0.529, 0.6686], ["O", 0.9087, 0.9997, 0.7429], ["Sc", 0.8906, 0.6768, 0.2958], ["O", 0.6575, 0.986, 0.7238], ["Sc", 0.9789, 0.2409, 0.034], ["O", 0.2228, 0.0449, 0.2244], ["La", 0.2257, 0.1811, 0.8711], ["O", 0.4817, 0.4986, 0.3397], ["La", 0.3886, 0.8597, 0.8998], ["O", 0.0214, 0.8783, 0.052], ["La", 0.675, 0.8265, 0.1057], ["La", 0.1352, 0.7066, 0.7019], ["O", 0.0327, 0.1233, 0.9319], ["O", 0.6655, 0.3477, 0.0602], ["O", 0.3466, 0.2113, 0.7158], ["O", 0.0912, 0.5702, 0.9744], ["O", 0.7489, 0.3489, 0.2911], ["Sc", 0.0787, 0.453, 0.1015], ["O", 0.0649, 0.2945, 0.6596], ["La", 0.0099, 0.1156, 0.5979], ["La", 0.3837, 0.0813, 0.1225], ["Sc", 0.0118, 0.8364, 0.4417], ["O", 0.4113, 0.774, 0.5828], ["O", 0.3629, 0.2209, 0.0015], ["La", 0.4465, 0.5857, 0.7233], ["O", 0.9807, 0.7725, 0.8039], ["O", 0.3629, 0.4644, 0.8525], ["O", 0.7358, 0.5828, 0.045], ["O", 0.4489, 0.4532, 0.1043], ["La", 0.1036, 0.1643, 0.3259], ["La", 0.7912, 0.8497, 0.7413], ["La", 0.7008, 0.1871, 0.1852], ["O", 0.1145, 0.3382, 0.9701], ["O", 0.4777, 0.9147, 0.0827], ["La", 0.6341, 0.498, 0.1944], ["O", 0.9698, 0.6559, 0.4672], ["O", 0.6673, 0.806, 0.5603], ["La", 0.2812, 0.9798, 0.5824], ["O", 0.3983, 0.2933, 0.4289], ["O", 0.0702, 0.3034, 0.1911], ["O", 0.5635, 0.8, 0.2825], ["O", 0.4983, 0.1946, 0.2392], ["O", 0.2219, 0.5096, 0.1737], ["La", 0.0059, 0.442, 0.5185], ["La", 0.1795, 0.8691, 0.1546], ["Sc", 0.7841, 0.4317, 0.9646], ["O", 0.2557, 0.9917, 0.966], ["O", 0.5534, 0.754, 0.793], ["O", 0.7534, 0.7862, 0.9213], ["O", 0.7263, 0.9815, 0.2029], ["La", 0.5023, 0.3501, 0.9353], ["Sc", 0.6357, 0.6498, 0.9195], ["La", 0.3553, 0.3748, 0.2478], ["Sc", 0.7698, 0.276, 0.4721], ["O", 0.3003, 0.7605, 0.0574], ["O", 0.8747, 0.2979, 0.8962], ["O", 0.8255, 0.1896, 0.6071], ["O", 0.3256, 0.73, 0.2933], ["O", 0.4975, 0.0314, 0.4957], ["O", 0.416, 0.9657, 0.7294], ["O", 0.1804, 0.4316, 0.4152], ["O", 0.2944, 0.7049, 0.8191], ["O", 0.0588, 0.7794, 0.2894], ["La", 0.1668, 0.6061, 0.3334], ["La", 0.7599, 0.6176, 0.5254], ["La", 0.917, 0.9543, 0.2121], ["Sc", 0.9149, 0.3663, 0.2566], ["O", 0.7426, 0.6093, 0.3365], ["O", 0.9879, 0.5292, 0.2577], ["O", 0.3818, 0.4678, 0.5878], ["O", 0.6041, 0.5073, 0.8494], ["O", 0.9071, 0.4052, 0.0847], ["O", 0.5776, 0.5682, 0.5511], ["La", 0.0617, 0.9492, 0.87], ["La", 0.2965, 0.5727, 0.9916], ["O", 0.8147, 0.434, 0.5301], ["La", 0.4769, 0.6914, 0.4256], ["Sc", 0.5357, 0.8604, 0.6621], ["Sc", 0.5076, 0.4219, 0.492], ["Sc", 0.4336, 0.7691, 0.1647], ["O", 0.1581, 0.0371, 0.7204], ["O", 0.8973, 0.1559, 0.1624], ["O", 0.1908, 0.1408, 0.4995], ["O", 0.6134, 0.2188, 0.8295]]}, "structure_after_r2scan": {"lattice_angstrom": [[12.272, 0.368, -0.598], [0.368, 11.93, 0.591], [-0.598, 0.591, 11.356]], "sites_fractional": [["La", 0.7839, 0.1434, 0.7982], ["La", 0.2598, 0.3678, 0.6339], ["La", 0.4908, 0.1374, 0.7002], ["Sc", 0.5758, 0.1881, 0.4468], ["La", 0.6806, 0.9457, 0.3875], ["O", 0.7318, 0.138, 0.402], ["O", 0.0932, 0.8518, 0.5823], ["La", 0.9047, 0.6629, 0.0201], ["O", 0.8519, 0.8639, 0.357], ["O", 0.6523, 0.3222, 0.5074], ["O", 0.83, 0.5285, 0.7854], ["O", 0.963, 0.3022, 0.3925], ["O", 0.5536, 0.696, 0.0635], ["La", 0.9698, 0.3771, 0.7479], ["O", 0.0546, 0.9533, 0.3167], ["O", 0.8059, 0.7852, 0.1383], ["O", 0.0973, 0.4988, 0.6499], ["O", 0.9108, 0.9952, 0.7495], ["Sc", 0.8276, 0.6969, 0.303], ["O", 0.6609, 0.9753, 0.7855], ["Sc", 0.9581, 0.2354, 0.0292], ["O", 0.2907, 0.9895, 0.3181], ["La", 0.2247, 0.1738, 0.9074], ["O", 0.4732, 0.479, 0.3321], ["La", 0.3363, 0.8822, 0.8568], ["O", 0.0237, 0.8292, 0.0925], ["La", 0.6507, 0.8981, 0.0044], ["La", 0.0942, 0.6727, 0.7278], ["O", 0.9388, 0.0759, 0.9824], ["O", 0.6607, 0.354, 0.0455], ["O", 0.3624, 0.2311, 0.7916], ["O", 0.108, 0.5602, 0.926], ["O", 0.7572, 0.3701, 0.285], ["Sc", 0.094, 0.4266, 0.0493], ["O", 0.1201, 0.2513, 0.7127], ["La", 0.0454, 0.0983, 0.6387], ["La", 0.4026, 0.0484, 0.1771], ["Sc", 0.0171, 0.8125, 0.434], ["O", 0.4305, 0.7907, 0.5527], ["O", 0.3624, 0.2292, 0.0599], ["La", 0.4328, 0.6147, 0.7011], ["O", 0.9694, 0.7658, 0.8372], ["O", 0.3493, 0.474, 0.8115], ["O", 0.7402, 0.5638, 0.0316], ["O", 0.4485, 0.4565, 0.081], ["La", 0.0838, 0.1598, 0.3244], ["La", 0.8053, 0.8487, 0.7297], ["La", 0.6998, 0.2048, 0.1898], ["O", 0.0825, 0.3033, 0.9389], ["O", 0.4629, 0.9327, 0.0198], ["La", 0.6227, 0.5089, 0.1823], ["O", 0.9231, 0.6741, 0.4842], ["O", 0.6704, 0.8073, 0.5635], ["La", 0.2672, 0.9296, 0.5154], ["O", 0.4457, 0.2711, 0.5288], ["O", 0.0854, 0.2922, 0.1732], ["O", 0.5338, 0.8755, 0.2656], ["O", 0.5151, 0.1881, 0.2761], ["O", 0.2275, 0.4855, 0.1505], ["La", 0.016, 0.4977, 0.4501], ["La", 0.1913, 0.8554, 0.2061], ["Sc", 0.7556, 0.438, 0.9247], ["O", 0.2287, 0.0088, 0.0583], ["O", 0.5193, 0.771, 0.7996], ["O", 0.75, 0.7628, 0.8989], ["O", 0.7067, 0.0188, 0.1411], ["La", 0.4881, 0.3445, 0.9174], ["Sc", 0.6249, 0.6595, 0.9149], ["La", 0.3699, 0.3442, 0.2145], ["Sc", 0.8107, 0.2962, 0.4748], ["O", 0.3012, 0.7681, 0.0338], ["O", 0.8471, 0.2949, 0.8905], ["O", 0.8806, 0.2209, 0.6419], ["O", 0.3625, 0.7249, 0.2711], ["O", 0.5653, 0.0332, 0.5308], ["O", 0.3971, 0.9708, 0.6815], ["O", 0.1887, 0.4117, 0.4309], ["O", 0.2723, 0.7162, 0.7863], ["O", 0.1342, 0.7129, 0.3712], ["La", 0.2677, 0.5659, 0.3499], ["La", 0.7611, 0.5891, 0.5885], ["La", 0.8992, 0.9591, 0.1724], ["Sc", 0.9041, 0.383, 0.2273], ["O", 0.6899, 0.641, 0.3465], ["O", 0.9163, 0.5562, 0.2548], ["O", 0.3659, 0.5168, 0.541], ["O", 0.5917, 0.518, 0.8445], ["O", 0.9266, 0.4294, 0.0505], ["O", 0.578, 0.5625, 0.5695], ["La", 0.0453, 0.929, 0.9131], ["La", 0.2959, 0.583, 0.9776], ["O", 0.8647, 0.4388, 0.5468], ["La", 0.5193, 0.7086, 0.4093], ["Sc", 0.5372, 0.8799, 0.6485], ["Sc", 0.5124, 0.4256, 0.5024], ["Sc", 0.4442, 0.7879, 0.1315], ["O", 0.1736, 0.0093, 0.7988], ["O", 0.8934, 0.1931, 0.1837], ["O", 0.1739, 0.1021, 0.5061], ["O", 0.609, 0.2253, 0.8206]]}, "run_times": ["r²SCAN and HSE06 on the channel's crystal in our DFT code (8 atoms): 8 s on 16 vCPUs (Intel Xeon).", "melt, quench and vibrations of the glass with PET-MAD, 6 runs (100 atoms): 1,691 to 1,967 s each on 4 vCPUs (AMD EPYC).", "r²SCAN relaxation of the glass in our DFT code, 6 runs (100 atoms): 163 to 811 s each on 16 vCPUs (AMD EPYC, Intel Xeon).", "levels of the glass in our DFT code, once with HSE06 and twice with dielectric-dependent PBE0, 6 runs (100 atoms): 260 to 1,423 s each on 16 vCPUs (AMD EPYC, Intel Xeon).", "melt and quench of the insulator on the channel with PET-MAD, 10 runs (270 atoms): 634 to 1,962 s each on 16 vCPUs (AMD EPYC, Intel Xeon).", "r²SCAN relaxation of the stack in our DFT code, 10 runs (366 atoms): 245 to 580 s each on 16 vCPUs (AMD EPYC, Intel Xeon)."]}